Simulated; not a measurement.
{"formula": "HgAs2O6", "space_group": "P-31m", "property": "Seebeck coefficient against doping and temperature", "of": {"carriers": "holes"}, "method": {"name": "Boltzmann equation at a constant relaxation time, on r²SCAN's bands with spin–orbit coupling", "program": "The DFT code and BoltzTraP2 26.3.1", "known_error": "In our only tests with gaps over 1 eV in r²SCAN, on three oxides and TiCoSb, whose gaps reach 2.2 eV, it fell short of all 14 measured coefficients, typically by a third."}, "notes": ["BoltzTraP2 interpolated the bands from 266 k-points that symmetry leaves distinct, and misses further points near the edges by about 1 meV.", "Each mass is that of one parabolic band with as many holes and the same conductivity or Seebeck coefficient.", "The values without an axis are for grains of all orientations side by side.", "While one sign of carrier conducts, the coefficient depends on how the relaxation time changes with energy, and not on its length. The second set of values has scattering in proportion to the density of states, which in doped crystals missed measurements by more, nearly always falling short, and sometimes had the wrong sign.", "Doping only moves the Fermi level in the static crystal's bands, which is crude at 10²¹ per cm³. Phonon drag and polarons are left out, and whether the crystal can be so doped or so heated isn't calculated.", "The remaining notes are on the crystal's structure and ground state.", "The gap in r²SCAN is typically 20 to 30% too narrow, by our tests."], "caution": "Some of these results are doubtful; see the notes after them.", "structure": {"cell": {"a": 4.87, "c": 5.039}, "sites": [["Hg", "1a", 0, 0, 0], ["As", "2d", "1/3", "2/3", 0.5], ["O", "6k", 0.379, 0, 0.2968]], "relaxed_in": "r²SCAN", "starting_structure": "a measured one from the Crystallography Open Database"}, "values": {"net_doping_per_cm3": [1e+18, 1e+19, 1e+20, 1e+21], "seebeck_coefficient_microvolt_per_K": {"300 K": [745, 546, 348, 154], "600 K": [802, 604, 405, 206], "900 K": [827, 632, 433, 234]}, "seebeck_coefficient_with_scattering_by_density_of_states_microvolt_per_K": {"300 K": [714, 516, 322, 146], "600 K": [791, 593, 395, 200], "900 K": [563, 620, 424, 226]}, "seebeck_coefficient_by_axis_microvolt_per_K": {"a": {"300 K": [746, 547, 349, 155], "600 K": [802, 604, 405, 207], "900 K": [826, 632, 433, 234]}, "c": {"300 K": [744, 545, 348, 154], "600 K": [802, 603, 405, 206], "900 K": [828, 632, 433, 234]}}, "conductivity_over_relaxation_time_1e18_per_ohm_m_s": {"300 K": [0.026, 0.26, 2.6, 25], "600 K": [0.024, 0.24, 2.4, 24], "900 K": [0.022, 0.22, 2.2, 22]}, "conductivity_over_relaxation_time_by_axis_1e18_per_ohm_m_s": {"a": {"300 K": [0.02, 0.2, 2.0, 20], "600 K": [0.019, 0.19, 1.9, 19], "900 K": [0.018, 0.17, 1.7, 17]}, "c": {"300 K": [0.037, 0.37, 3.7, 36], "600 K": [0.034, 0.34, 3.4, 34], "900 K": [0.032, 0.32, 3.2, 31]}}, "undoped_seebeck_coefficient_microvolt_per_K": {"900 K": -473}, "undoped_seebeck_coefficient_with_scattering_by_density_of_states_microvolt_per_K": {"900 K": -745}, "undoped_seebeck_coefficient_by_axis_microvolt_per_K": {"a": {"900 K": -536}, "c": {"900 K": -354}}, "undoped_conductivity_over_relaxation_time_1e18_per_ohm_m_s": {"900 K": 0.0022}, "undoped_conductivity_over_relaxation_time_by_axis_1e18_per_ohm_m_s": {"a": {"900 K": 0.0022}, "c": {"900 K": 0.0023}}, "undoped_carriers_of_each_sign_per_cm3": {"900 K": 1.6e+16}, "fermi_level_below_the_valence_band_top_eV": {"300 K": [-0.16, -0.1, -0.04, 0.04], "600 K": [-0.37, -0.25, -0.13, 0.01], "900 K": [-0.59, -0.41, -0.23, -0.04]}, "conductivity_mass_in_electron_masses": {"300 K": [1.1, 1.1, 1.1, 1.1], "600 K": [1.2, 1.2, 1.2, 1.2], "900 K": [1.3, 1.3, 1.3, 1.3]}, "seebeck_mass_in_electron_masses": {"300 K": [7.0, 7.0, 6.9, 6.3], "600 K": [5.5, 5.4, 5.4, 5.1], "900 K": [4.5, 4.5, 4.5, 4.3]}, "highest_power_factor_over_relaxation_time_1e10_W_per_m_K2_s": {"300 K": 60, "600 K": 100, "900 K": 120}, "doping_at_that_power_factor_per_cm3": {"300 K": 9e+20, "600 K": 1e+21, "900 K": 1e+21}, "seebeck_coefficient_at_that_power_factor_microvolt_per_K": {"300 K": 167, "600 K": 206, "900 K": 234}, "gap_of_these_bands_eV": 1.44}, "ground_state": {"method": "r²SCAN", "program": "dft", "energy_above_hull_meV_per_atom": 0, "magnetic_order": "none"}, "notes_on_the_results": {"notes": ["The bands have a gap of 1.44 eV, against a gap of 1.50 eV without spin–orbit coupling.", "Within 0.3 eV of their top, the valence bands have maxima at a point near k = (0.33, 0.33, 0.14) (2 valleys, shared by 2 bands) and at A (one valley, 0.04 eV lower). Here k is in the reciprocal axes of the conventional cell. Valleys with a barrier of under 15 meV between them count as one.", "At 900 K and light doping, the undoped crystal's own electrons and holes shrink the second set's values, which then hang on the gap.", "The undoped values hang on the gap, and the coefficient above all on the assumption that electrons and holes have the same relaxation time. At 900 K they hold only for a perfect crystal, since a real one's defects can outnumber so few carriers. At 900 K the coefficient can be tens of μV/K off, since the sums count no state over 18 kT from the Fermi level. At 300 and 600 K the gap is too wide for the sums to give them.", "The highest power factor is sought among the dopings of 10¹⁷ to 10²¹ per cm³ that give the coefficient the carriers' own sign, and leave the Fermi level within 0.5 eV of the gap. At 600 and 900 K it is still rising at one of those limits."]}, "run_times": {"this_property": ["r²SCAN+SOC single point with band energies, 3 runs (9 atoms, 5×5×5 k-mesh): from 9 s (bands at 65 k-points) to 13 s (bands at 193 k-points) on 16 vCPUs (AMD EPYC), summing to 31 s.", "BoltzTraP2, band interpolation and Boltzmann transport (9 atoms, 6 bands, 266 irreducible k-points): 9 s on 4 vCPUs (Intel Xeon).", "BoltzTraP2, band interpolation and search for valleys (9 atoms, 6 bands, 266 irreducible k-points): 6 s on 4 vCPUs (Intel Xeon).", "Together these used 9.3 vCPU-minutes."]}}